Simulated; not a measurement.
{"formula": "Ag2FeSnS4", "space_group": "I-42m", "property": "altermagnetism and spin splitting", "method": {"name": "r²SCAN", "program": "dft", "known_error": "Its classing of a given order agreed with a second analysis for all 137 antiferromagnets in our tests, so it is as sure as the calculated order and structure."}, "notes": ["These values belong to the calculated collinear order, which may well not be the real one, and another order would have others.", "In the calculated order, spins are opposed in half of the Fe–Fe pairs at 5.54 Å and in half at 7.12 Å. The real crystal's pattern can be another.", "The values leave out spin–orbit coupling.", "The remaining notes are on the crystal's structure and ground state.", "r²SCAN can choose the wrong magnetic order, or give one to a crystal that really has none."], "caution": "The crystal's structure or ground state is in some doubt; see the notes after the results.", "structure": {"cell": {"a": 5.544, "c": 11.897}, "sites": [["Ag", "4d", 0, 0.5, 0.25], ["Fe", "2a", 0, 0, 0], ["Sn", "2b", 0, 0, 0.5], ["S", "8i", 0.2408, 0.2408, 0.1139]], "relaxed_in": "r²SCAN", "starting_structure": "a calculated one from the Materials Project"}, "values": {"is_altermagnet": false, "largest_spin_moment_within_a_sphere_μB": 3.27}, "ground_state": {"method": "r²SCAN", "program": "dft", "energy_above_hull_meV_per_atom": 26, "magnetic_order": "antiferromagnetic"}, "notes_on_the_results": {"notes": ["It isn't an altermagnet, since a translation takes one spin's atoms to the other's, which makes the two spins' bands the same at every k-point. None of the orders that were searched is one.", "The remaining notes are on the crystal's structure and ground state.", "Without a U, the gap in r²SCAN of a compound with moments on an open d shell can be several times too narrow."]}}